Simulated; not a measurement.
{"formula": "Sr3Al3TaSi2O14", "space_group": "P321", "property": "lattice thermal conductivity", "of": {"temperature_K": 300}, "method": {"name": "the phonons' Boltzmann equation with three-phonon, four-phonon and isotope scattering, and wave-like tunnelling between branches, on forces from r²SCAN", "program": "The DFT code, phono3py 4.13 and FourPhonon 1.3, with our own scripts for the force constants", "known_error": "In our test of r²SCAN near 300 K on 44 crystals that are bonded in three dimensions, it lay typically 13% above single crystals' measured values and 50% above polycrystals', and one in ten was off by a factor of 2."}, "notes": ["The crystal is taken as perfectly ordered, and any mixing of its elements on one kind of site, as in a solid solution, would usually lower the conductivity, and greatly if their masses differ widely.", "The conductivity is a mean over directions, for the perfect lattice as it is at 0 K, whether or not that survives to this temperature.", "The force constants were fitted to the forces in 62 randomly displaced supercells, with Born charges found by perturbation theory with r²SCAN.", "The strongest bonds set the cubic forces' share, which says little of a loosely held atom.", "The carriers' medians are weighted by the heat that each mode carries, and that of the free path needn't be the product of the other two. These medians follow whichever modes still carry the heat, so more scattering can raise them.", "Branches are counted from the lowest at each wavevector.", "The phonons' mesh has 225 wavevectors, and a listed mode's share of the heat is that of all its equivalent wavevectors together. The modes nearest Γ also stand for the longer waves that the mesh misses, so their shares, and those of the lowest frequencies, depend on the mesh.", "Tunnelling between branches is in the conductivity, and is left out of the shares of the heat and of the medians.", "The grains' walls are taken to scatter every phonon. The values by axis within one grain have the bulk crystal's tunnelling.", "An element's sites are numbered in the order in which the structure lists them.", "Wavevectors q are in the reciprocal axes of the conventional cell.", "The values leave out spin–orbit coupling.", "The remaining notes are on the crystal's structure and ground state.", "In a wide-gap oxide of Ti, V, Nb, Ta, Mo or W, the gap in r²SCAN is typically 0 to 15% below the measured edge of absorption, by our tests."], "values": {"conductivity_W_per_m_K": 2.8, "conductivity_by_axis_W_per_m_K": {"a": 2.2, "b": 2.2, "c": 3.8}, "isotopically_pure_conductivity_W_per_m_K": 2.8, "conductivity_in_100_nm_grains_W_per_m_K": 2.2, "conductivity_by_axis_within_one_100_nm_grain_W_per_m_K": {"a": 1.9, "b": 1.9, "c": 3.0}, "frequency_below_which_heat_is_carried_in_100_nm_grains_cm-1": {"50%": 71, "90%": 345}, "percent_of_heat_by_the_lowest_three_branches_in_100_nm_grains": 63, "lattice_thermal_diffusivity_mm2_per_s": 1.2, "isochoric_heat_capacity_MJ_per_m3_K": 2.26, "heat_carriers": {"median_free_path_nm": 20, "median_speed_km_per_s": 2.8, "median_lifetime_ps": 6.5, "percent_of_heat_capacity_that_carries_half_the_heat": 0.81}, "frequency_below_which_heat_is_carried_cm-1": {"50%": 59, "90%": 298}, "percent_of_heat_by_frequency_cm-1": {"0 to 50": 37, "50 to 100": 35, "100 to 150": 7, "150 to 200": 4, "200 to 250": 2, "250 to 300": 5, "300 to 350": 2, "350 to 400": 2, "400 to 450": 1, "over 450": 5}, "percent_of_heat_by_branch": {"1": 25, "2": 27, "3": 20, "4": 1, "5": 1, "6": 1, "7 to 69": 27}, "modes_that_carry_the_most_heat": [{"branch": 1, "at": "q = (1/5, 0, 0)", "equivalent_wavevectors": 6, "frequency_cm-1": 30, "speed_km_per_s": 3.1, "lifetime_ps": 22, "percent_of_heat": 6.8}, {"branch": 3, "at": "q = (0, 0, 1/9)", "equivalent_wavevectors": 2, "frequency_cm-1": 49, "speed_km_per_s": 6.4, "lifetime_ps": 19, "percent_of_heat": 6.5}, {"branch": 2, "at": "q = (1/5, 0, 0)", "equivalent_wavevectors": 6, "frequency_cm-1": 34, "speed_km_per_s": 3.4, "lifetime_ps": 15, "percent_of_heat": 5.6}, {"branch": 3, "at": "q = (1/5, 0, 0)", "equivalent_wavevectors": 6, "frequency_cm-1": 52, "speed_km_per_s": 4.5, "lifetime_ps": 6.5, "percent_of_heat": 4.2}, {"branch": 3, "at": "q = (0, 1/5, 1/9)", "equivalent_wavevectors": 6, "frequency_cm-1": 72, "speed_km_per_s": 5.1, "lifetime_ps": 6.1, "percent_of_heat": 4.0}, {"branch": 2, "at": "q = (0, 1/5, 1/9)", "equivalent_wavevectors": 6, "frequency_cm-1": 39, "speed_km_per_s": 3.0, "lifetime_ps": 16, "percent_of_heat": 3.9}, {"branch": 1, "at": "q = (0, 1/5, 1/9)", "equivalent_wavevectors": 6, "frequency_cm-1": 38, "speed_km_per_s": 2.8, "lifetime_ps": 15, "percent_of_heat": 3.1}, {"branch": 2, "at": "q = (1/5, 0, 1/9)", "equivalent_wavevectors": 6, "frequency_cm-1": 41, "speed_km_per_s": 3.2, "lifetime_ps": 11, "percent_of_heat": 2.9}], "heat_capacity_weighted_anharmonic_linewidth_percent_of_frequency": 2.1, "cubic_forces_at_classical_thermal_displacements_percent_of_harmonic": 14, "four_phonon_percent_of_heat_carrying_phonons_scattering": 9, "tunnelling_percent_of_conductivity": 18}, "structure": {"cell": {"a": 8.234, "c": 5.006}, "sites": [["Sr", "3e", 0.4263, 0, 0], ["Al", "3f", 0.742, 0, 0.5], ["Ta", "1a", 0, 0, 0], ["Si", "2d", "1/3", "2/3", 0.4711], ["O", "2d", "1/3", "2/3", 0.79], ["O", "6g", 0.1032, 0.2231, 0.7638], ["O", "6g", 0.1651, 0.694, 0.3415]], "relaxed_in": "r²SCAN", "starting_structure": "a calculated one from the Materials Cloud three-dimensional crystals database, as copied in the data set Massive Atomic Diversity"}, "ground_state": {"method": "r²SCAN", "program": "dft", "energy_above_hull_meV_per_atom": 0, "magnetic_order": "none"}, "notes_on_the_results": {"notes": ["The conductivity would be 9% higher without four-phonon scattering, and unchanged in the relaxation-time approximation.", "Our own correction for the longest sound waves, which phono3py's mesh samples poorly, gives 14% of the conductivity.", "Tunnelling isn't calculated again for the mean values without four-phonon scattering, with one isotope of each element and in grains, but is held at 0.50 W/(m K).", "By the fitted force constants, the lowest optical mode at Γ is 76 cm⁻¹, with 75% of its kinetic energy on O (72% on O3) and 17% on Sr; and the lowest mode of the waves that double the cell, at M, is 62 cm⁻¹, moving the atoms mostly perpendicular to c, with 38% of its kinetic energy on Ta, 29% on Sr and 23% on O (15% on O2).", "A separate calculation of its harmonic spectrum, by frozen waves, found no imaginary mode at its own wavevectors."]}, "run_times": {"this_property": ["Drawing of randomly displaced supercells: 2 s on 4 vCPUs (AMD EPYC).", "r²SCAN single point, 56 runs: from 9 s (69 atoms, 6 k-points) to 34 s (115 atoms, 2×2×2 k-mesh) on 16 vCPUs, summing to 14 min.", "r²SCAN single point, 10 runs: from 21 s to 25 s (both of those: 69 atoms, 4 k-points) on 4 vCPUs (AMD EPYC), summing to 3.9 min.", "r²SCAN DFPT permittivity and Born charges with their ground state (23 atoms, 36 k-points, further k-points of its own for the field's response): 13 s on 16 vCPUs (AMD EPYC).", "phono3py and FourPhonon, phonon Boltzmann transport with three-phonon scattering and randomly sampled four-phonon processes, after a fit of force constants to given forces (23 atoms, 225 three-phonon q-points): 3.4 min on 16 vCPUs (AMD EPYC).", "Together these used 5.1 vCPU-hours."]}}